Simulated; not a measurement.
{"material": "amorphous Si₆₇La₂₀Zr₁₃ oxynitride with 35% N", "nominal_atomic_percent": {"La": 7.64, "N": 21.63, "O": 40.16, "Si": 25.6, "Zr": 4.97}, "how_its_cells_were_made": "The learned potential PET-MAD-S 1.6 cooled 6 melts of about 100 atoms (starting temperature 3400 to 4300 K) at 76 to 95 K/ps, with its pressure corrected to DFT's, to 45% of their starting temperature, and then to 300 K in a few ps. VASP, in r²SCAN+rVV10 without spin, then relaxed each glass's atoms and volume at 0 K. Springs kept the hot anions from pairing. So fast a quench leaves more disorder than a real glass has, and the composition may really crystallise or unmix.", "cell": "Number 6 of 6. One cell's values scatter about the glass's.", "atoms_in_the_cell": {"La": 7, "N": 21, "O": 39, "Si": 25, "Zr": 5}, "structure": {"method": "A learned potential's quench, last relaxed in r²SCAN+rVV10 by our DFT code.", "cubic_cell_side_angstrom": 10.854, "positions_angstrom": {"La": [[3.27, 0.23, 9.08], [0.5, 1.82, 0.5], [7.38, 3.13, 6.36], [2.15, 2.07, 4.34], [4.67, 7.61, 3.31], [7.83, 5.51, 3.46], [7.39, 1.67, 1.12]], "N": [[5.27, 9.1, 9.67], [10.17, 4.72, 2.53], [4.96, 3.82, 9.08], [3.31, 10.01, 3.76], [7.17, 7.13, 4.91], [6.41, 5.23, 7.1], [10.59, 2.17, 3.83], [9.52, 0.31, 1.88], [7.53, 2.29, 9.22], [3.25, 0.43, 6.22], [2.46, 5.78, 6.45], [9.21, 3.32, 0.28], [9.29, 1.69, 6.87], [7.56, 5.06, 9.64], [3.68, 3.9, 4.41], [2.15, 5.06, 9.41], [5.24, 1.6, 10.78], [5.15, 1.34, 8.0], [5.66, 6.44, 9.79], [7.17, 7.88, 7.58], [1.12, 4.5, 4.24]], "O": [[8.1, 5.78, 1.12], [10.01, 9.79, 7.32], [9.69, 3.9, 8.4], [5.3, 9.76, 7.01], [6.5, 3.74, 4.34], [10.28, 6.57, 7.76], [7.89, 1.39, 3.7], [2.97, 6.54, 4.01], [4.89, 7.13, 5.97], [0.11, 8.58, 0.97], [7.19, 10.18, 0.64], [9.84, 9.93, 9.98], [3.42, 1.23, 1.9], [6.4, 7.73, 1.0], [1.5, 10.58, 10.62], [3.34, 7.53, 0.03], [8.35, 7.7, 10.24], [10.51, 5.72, 10.84], [3.64, 7.47, 8.26], [9.55, 10.69, 4.67], [0.86, 3.29, 6.95], [9.54, 8.36, 5.37], [10.76, 1.63, 9.01], [2.59, 2.34, 9.56], [3.62, 3.76, 0.52], [7.46, 10.21, 8.57], [1.55, 3.24, 1.94], [1.01, 10.12, 5.33], [4.64, 9.62, 1.41], [5.45, 5.51, 2.88], [9.17, 4.27, 5.07], [5.32, 2.97, 2.27], [1.77, 5.92, 1.75], [6.0, 1.03, 5.5], [8.58, 8.24, 2.92], [5.67, 0.41, 2.96], [7.13, 9.73, 4.52], [0.91, 8.17, 9.43], [2.75, 8.52, 6.08]], "Si": [[10.45, 2.58, 7.68], [4.9, 0.48, 6.63], [5.75, 2.26, 9.25], [2.61, 5.2, 4.82], [5.11, 4.05, 3.54], [6.28, 9.2, 8.19], [4.4, 7.55, 9.69], [8.51, 3.67, 9.6], [9.53, 0.93, 3.49], [0.48, 9.35, 10.43], [7.21, 6.51, 10.67], [3.42, 7.18, 6.68], [4.33, 2.43, 1.07], [6.06, 5.12, 8.77], [2.66, 9.94, 5.33], [10.34, 9.76, 5.71], [8.14, 8.42, 4.49], [6.47, 6.78, 6.43], [10.36, 3.82, 4.09], [3.32, 3.82, 9.74], [9.53, 4.88, 0.93], [4.16, 10.73, 2.54], [1.08, 4.69, 2.48], [5.91, 9.2, 0.43], [6.7, 0.38, 4.2]], "Zr": [[9.03, 9.23, 1.22], [9.16, 8.01, 8.35], [1.52, 6.57, 10.75], [9.01, 0.53, 8.47], [0.93, 5.2, 7.73]]}}, "density": {"method": "The volume that VASP's r²SCAN+rVV10 gave after the learned potential's quench.", "known_error": "It was 4% from the measured density (root mean square) in 45 oxide glasses and dense films.", "g_per_cm3": 3.96}, "thermal_conductivity": {"method": "Calculated by the harmonic theory of Allen and Feldman, in r²SCAN+rVV10 without spin, by our plane-wave PAW DFT code. That relaxed the cell's atoms again at its volume, to 0.003 eV/Å, and found its force constants by perturbation theory, at 500 eV and Γ. They were interpolated to 4×4×4 wavevectors, with the long-ranged forces of the Born charges. A mode's diffusivity sums its couplings to the others by the heat flux, and we gave that sum's delta function a Gaussian's standard deviation of 1.5 meV, which is four spacings of the lower half of the modes. The modes have Bose–Einstein statistics, and the structure is frozen at every temperature. Anharmonicity, the long free paths of sound waves, any electrons' heat and a film's interfaces are left out.", "known_error": "It usually reads low, and it failed its check on films. For about 55 bulk oxide glasses at room temperature, it gave a median 0.8 of the measured value, and 0.65 to 1.1 for eight in ten. About a quarter of those were measured as diffusivities, which we multiplied by our own heat capacities. For 19 oxide and nitride films the median was 0.8 too, but that range was 0.5 to 1.6, and it predicted the changes between one laboratory's films no better than assuming none. In–Zn and In–Ga–Zn oxides read 0.45 to 0.75, and no oxide of Hf or Zr could be checked. Other temperatures are nearly unchecked, and the cold values can be much lower still, as Si₃N₄'s was at 100 K.", "at_300_k_w_per_m_k": 0.828, "along_x_y_and_z_at_300_k_w_per_m_k": [0.879, 0.777, 0.829], "by_temperature_w_per_m_k": {"100 K": 0.387, "150 K": 0.552, "200 K": 0.673, "250 K": 0.762, "300 K": 0.828, "400 K": 0.918, "500 K": 0.973, "600 K": 1.01}}, "dielectric_response": {"method": "Perturbation theory in r²SCAN+rVV10 by our DFT code, on a shifted 2×2×2 mesh, with the ions' part from the harmonic modes at Γ. One soft mode can dominate that part in a cell.", "known_error": "These weren't themselves checked against measurements. In 356 oxide cells both constants were a median 2% above those of a method in VASP, whose static constant erred by about 25% against measured oxides. That one was 1.6 to 1.8 times too high for five of nine films with much La or Zr, and only 0.4 to 0.6 of the four highest measured constants, those of Nb₂O₅, SrTa₂O₆, LaLuO₃ and a bismuth borate.", "electronic_dielectric_constant": 3.65, "static_dielectric_constant": 14.3, "mean_born_charges_e": {"La": 3.98, "N": -2.49, "O": -2.1, "Si": 3.31, "Zr": 4.67}}, "run_times": ["r²SCAN+rVV10 relaxation, perturbation theory with a field and Allen–Feldman sums in our DFT code (97 atoms): 472 s on 16 vCPUs (AMD EPYC)."]}